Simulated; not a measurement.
{"formula": "PtCu", "space_group": "R-3m", "property": "plasma frequency and Fermi velocity", "method": {"name": "r²SCAN", "program": "The DFT code and BoltzTraP2 26.3.1", "known_error": "In our tests on 28 metals, its plasma frequencies missed the measured ones by 13% in the median and were mostly too high, most of all in the magnets Fe and FeSn, at 1.7 and 2.6 times the measured."}, "notes": ["BoltzTraP2 interpolated the bands from 826 irreducible k-points. The sums over the Fermi surface are at 300 K, without spin–orbit coupling. The plasma frequency is Drude's, unscreened. All electrons are taken to have one mean free path λ, which isn't calculated. Correlations that make electrons heavier are left out."], "caution": "The crystal's structure or ground state is in some doubt; see the notes after the results.", "values": {"plasma_frequency_eV": 7.23, "rms_fermi_velocity_1e5_m_per_s": 8.59, "resistivity_times_mean_free_path_1e-16_ohm_m2": 8.25, "lowest_plasma_frequency_eV": 5.06, "highest_plasma_frequency_eV": 8.1, "resistivity_times_mean_free_path_along_best_axis_1e-16_ohm_m2": 6.69, "resistivity_times_mean_free_path_along_worst_axis_1e-16_ohm_m2": 15.5}, "structure": {"cell": {"a": 2.72, "c": 12.748}, "sites": [["Pt", "3a", 0, 0, 0], ["Cu", "3b", 0, 0, 0.5]], "relaxed_in": "r²SCAN", "starting_structure": "a calculated one from the Materials Project"}, "ground_state": {"method": "r²SCAN", "program": "dft", "energy_above_hull_meV_per_atom": 0, "magnetic_order": "none"}, "notes_on_the_results": {"notes": ["The plasma frequency is 8.10 eV in the ab plane and 5.06 along c, with a root mean square of 7.23.", "The resistivity times λ is 6.69 × 10⁻¹⁶ Ω m² in the ab plane and 15.5 along c, with a harmonic mean of 8.25.", "The remaining notes are on the crystal's structure and ground state.", "Learned potentials relaxed some other structures of this formula and put them higher, and DFT didn't calculate them, so one may still be lower."]}, "run_times": {"this_property": ["r²SCAN single point with band energies, 3 runs (2 atoms, 1,728 k-points): from 5 s (bands at 320 k-points) to 11 s (bands at 826 k-points) on 4 vCPUs (AMD EPYC), summing to 23 s.", "BoltzTraP2, band interpolation and Boltzmann transport, 2 runs (2 atoms, 3 bands): 9 s (290 irreducible k-points) and 10 s (826 irreducible k-points) on 4 vCPUs (Intel Xeon).", "Together these used 2.8 vCPU-minutes."]}}